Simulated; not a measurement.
{"formula": "SnSe", "space_group": "Cmcm", "property": "surface energy and band edges", "of": {"face": "(0 1 0)", "termination": "Sn, with Se at 0.24 Å beneath it as cut"}, "method": {"name": "r²SCAN+rVV10 on a slab, with HSE06 for the band edges that are marked so", "program": "dft", "known_error": "In our tests on ten faces, ionisation energies were on average 0.4 eV off in HSE06 and 0.8 in r²SCAN, and up to 1.1 and 1.7 too low (MgO), and seven faces' affinities 0.3 and 0.4 eV off on average, and up to 0.9 and 1.2; the surface energy is untested."}, "notes": ["Layers, chains or molecules can stay where the learned potential left them, with forces under the limit, so the outer atoms' moves are unsure.", "The cut breaks no bond between nearest neighbours.", "The slab is bare and stoichiometric. A learned potential (PET-OMat) chose its cut and starting positions, from which r²SCAN+rVV10 relaxed it, with its middle held. A reconstruction may have been missed.", "The values leave out spin–orbit coupling.", "The remaining notes are on the crystal's structure and ground state.", "A real form can lie above another if it is made at high pressure or temperature. DFT can also misrank two forms, as r²SCAN puts rutile above anatase, and hcp Co above bcc."], "caution": "The crystal's structure or ground state is in some doubt; see the notes after the results.", "structure": {"cell": {"a": 4.249, "b": 11.787, "c": 4.224}, "sites": [["Sn", "4c", 0, 0.1252, 0.25], ["Se", "4c", 0, 0.3547, 0.25]], "relaxed_in": "r²SCAN+rVV10", "starting_structure": "a calculated one from the Materials Project", "slab": {"atoms": 16, "thickness_A": 23.6, "surface_cell": {"a": 4.22, "b": 4.25, "gamma": 90.0}}}, "values": {"surface_energy_J_per_m2": 0.26, "cleavage_energy_meV_per_A2": 32.5, "ionisation_energy_eV": 4.3, "electron_affinity_eV": 4.01, "ionisation_energy_hse06_eV": 4.34, "electron_affinity_hse06_eV": 3.85, "gap_at_face_eV": 0.29, "tensile_surface_stress_averaged_over_directions_N_per_m": -0.2, "outer_atoms_move_out_from_slab_middle_A": {"Sn": -0.02}}, "measured": ["Measured on SnSe (orthorhombic (GeS-type, Pnma)): electron affinity 4.03 eV ((100) face, photoemission plus optical absorption).", "Measured on SnSe (orthorhombic (GeS-type, Pnma)): ionisation energy 4.92 eV ((100) face, XPS secondary cut-off)."], "ground_state": {"method": "r²SCAN+rVV10", "program": "dft", "energy_above_hull_meV_per_atom": 20, "magnetic_order": "none"}, "notes_on_the_results": {"notes": ["The remaining notes are on the crystal's structure and ground state.", "The crystal lies 20 meV per atom above another structure of this formula, one from the Materials Project in space group Pnma.", "In r²SCAN+rVV10, a gap as narrow as this crystal's is often half the real one, or less."]}, "run_times": {"this_property": ["The learned potential PET-OMat, first guess at the structure, which DFT may not use (4 atoms): 8 s on 4 vCPUs (Intel Xeon).", "The learned potential PET-OMat, screening and relaxations of candidate slabs, 3 runs (at most 128 atoms): from 25 s (1 face) to 48 s (13 faces) on 16 vCPUs, summing to 1.8 min.", "r²SCAN+rVV10 relaxation in a fixed cell, 6 runs (cell with vacuum): from 32 s (16 atoms, 36 k-points, 2 steps) to 9.3 min (40 atoms, 12 k-points, 8 steps) on 16 vCPUs (AMD EPYC), summing to 25 min.", "r²SCAN+rVV10 single point, 7 runs: from 12 s (4 atoms, 294 k-points) to 78 s (16 atoms, 49 k-points, cell with vacuum) on 4 vCPUs, summing to 4.1 min.", "r²SCAN+rVV10 single point, 5 runs (cell with vacuum): from 33 s (28 atoms, 9 k-points) to 1.7 min (40 atoms, 20 k-points) on 16 vCPUs (AMD EPYC), summing to 4.6 min.", "r²SCAN+rVV10 single point with band energies, 3 runs (cell with vacuum): from 28 s (16 atoms, 49 k-points, bands at 39 k-points) to 2.7 min (40 atoms, 20 k-points, bands at 29 k-points) on 16 vCPUs (AMD EPYC), summing to 4.3 min.", "r²SCAN+rVV10 single point with band energies, 2 runs (4 atoms, bands at 1 k-point): 10 s (189 k-points) and 11 s (192 k-points) on 4 vCPUs (AMD EPYC).", "HSE06 single point with band energies, 3 runs (4 atoms, 189 k-points): from 61 s (bands at 8 k-points) to 70 s (bands at 9 k-points) on 16 vCPUs (AMD EPYC), summing to 3.2 min.", "HSE06 single point, 3 runs (cell with vacuum): from 89 s (12 atoms, 16 k-points) to 22 min (28 atoms, 9 k-points) on 16 vCPUs (AMD EPYC), summing to 32 min.", "Together these used 19 vCPU-hours.", "These runs were for 3 cuts of its faces together."]}}